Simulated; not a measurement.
{"formula": "SnO", "space_group": "P4/nmm", "property": "a dopant's or impurity's charge states, levels and formation energy", "of": {"defect": "interstitial C"}, "series": ["Guests between the atoms in SnO (P4/nmm)", "C between the atoms in different crystals"], "results": {"r²SCAN+rVV10": {"method": {"name": "r²SCAN+rVV10 supercell at one k-point, searched from several starting structures in PBEsol, corrected for its size, and set against HSE06's band edges, with the energies of the states that are stable or nearly so from a larger supercell of 100 atoms at four k-points", "program": "VASP 6.6.1 for the supercells and the alignment of the band edges, and our DFT code for the host's permittivities, gap in HSE06 and competing phases, with our own scripts for the search, the relaxations and the size correction", "known_error": "As it's run here, against 10 measured levels of interstitials (all in Si or Ge), this method was 0.08 eV off on average, or 7% of the gap (18% at worst), where guessing mid-gap is 27% off. Any that it didn't find in the gap (2) count as at its edge. That passed our mark. For impurities of all sorts it missed our pass mark in Ge, since it lacked over a fifth of the levels and it often mistook the change from one guest to another: 29 levels were 24% of the gap off on average, and mostly too high. The tests of the method as it's run here weren't blind: the calculation, and our rules for which values count, were refined after results on those cases had been seen, though nothing was fitted to them. Formation energies were checked only for 8 interstitial 3d metals in Si, and were 0.43 eV (16%) from measured ones on average, and mostly too low.", "formation_energies": "They are VASP's, all lowered by 0.12 eV, which is our DFT code's difference from it on single points at a charge of +2, each with its own elements. That is because VASP's PAW files here are lighter."}, "values": {"host_band_gap_in_HSE06_eV": 0.27, "stable_charges": [-1, -2], "further_charges_may_be_stable": true, "transition_levels": [{"charges": "-1/-2", "above_valence_band_eV": null, "below_conduction_band_eV": null}], "formation_energy_with_fermi_level_at_valence_band_top_eV": {"-1": null, "-2": 4.82}, "formation_energy_with_fermi_level_in_mid_gap_eV": null, "growth_for_these_energies": {"favours_the_defect": "most", "chemical_potentials_from_elements_at_0_K_eV": {"C": 0.0}, "in_equilibrium_with": ["elemental C"]}}, "bader_charges": {"method": "Bader's partition of r²SCAN+rVV10's density in our DFT code, on VASP's structures and spins, in units of e. They are usually much smaller than formal charges.", "by_the_cell's_charge": {"+2": {"guest": 1.23, "nearest_neighbours": [{"element": "O", "count": 2, "mean_charge": -1.29, "in_the_perfect_crystal": -1.33}]}, "−2": {"guest": -1.62, "nearest_neighbours": [{"element": "Sn", "count": 4, "mean_charge": 1.41, "in_the_perfect_crystal": 1.33}]}}}, "second_code": {"method": "Our DFT code repeated the stable states in r²SCAN+rVV10 as single points on VASP's structures and spins, with its own PAW files and its own energies of the elements. It then searched each for a lower electronic state, with the spin free and the atoms held. The structures, the band edges, any change in a larger supercell and any hydrogen-like estimate are taken from the first calculation, so those aren't checked.", "search_by_charge": {"+2": "It found no state more than 0.05 eV lower.", "−2": "It found no state more than 0.05 eV lower."}}}, "HSE06": {"method": {"name": "HSE06 supercell at one k-point, with the atoms relaxed from where r²SCAN+rVV10 left them after a search in PBEsol, and corrected for its size, with r²SCAN+rVV10's changes of energy in a larger supercell of 100 atoms at four k-points", "program": "Our DFT code, after the semilocal runs in VASP 6.6.1, with our own scripts for the search, the relaxations and the size correction", "known_error": "As it's run here, against 9 measured levels of interstitials (all in Si or Ge), this method was 0.13 eV off on average, or 12% of the gap (28% at worst), where guessing mid-gap is 26% off. Any that it didn't find in the gap (2) count as at its edge. That missed our pass mark, since it lacked over a fifth of the levels. It gave no value for 1 more. For impurities of all sorts it missed our pass mark in Ge, since it lacked over a fifth of the levels and it often mistook the change from one guest to another: 30 levels were 24% of the gap off on average, and mostly too high. The tests of the method as it's run here weren't blind: the calculation, and our rules for which values count, were refined after results on those cases had been seen, though nothing was fitted to them."}, "values": {"host_band_gap_eV": 0.33, "stable_charges": [2, 1, 0, -2], "transition_levels": [{"charges": "+2/+1", "rests_on": "a hydrogen-like model with r²SCAN's band mass", "above_valence_band_eV": 0.29, "below_conduction_band_eV": 0.04, "kind": "shallow donor"}, {"charges": "+1/0", "rests_on": "a hydrogen-like model with r²SCAN's band mass", "above_valence_band_eV": 0.32, "below_conduction_band_eV": 0.01, "kind": "shallow donor"}, {"charges": "0/-2", "above_valence_band_eV": null, "below_conduction_band_eV": null}]}}, "DD-RSH-CAM": {"method": {"name": "DD-RSH-CAM supercell at one k-point, with the atoms relaxed from where r²SCAN+rVV10 left them after a search in PBEsol, and corrected for its size, with r²SCAN+rVV10's changes of energy in a larger supercell of 100 atoms at four k-points", "program": "Our DFT code, after the semilocal runs in VASP 6.6.1, with our own scripts for the search, the relaxations and the size correction", "known_error": "As it's run here, against 9 measured levels of interstitials (all in Si or Ge), this method was 0.23 eV off on average, or 20% of the gap (54% at worst), and mostly too high, where guessing mid-gap is 26% off. Any that it didn't find in the gap (2) count as at its edge. That missed our pass mark, since it lacked over a fifth of the levels. It gave no value for 1 more. For impurities of all sorts it missed our pass mark in Ge, since it lacked over a fifth of the levels and it often mistook the change from one guest to another: 30 levels were 23% of the gap off on average, and mostly too high. The tests of the method as it's run here weren't blind: the calculation, and our rules for which values count, were refined after results on those cases had been seen, though nothing was fitted to them."}, "values": {"host_band_gap_eV": 0.56, "stable_charges": null, "transition_levels": [{"charges": "+2/-2", "above_valence_band_eV": null, "below_conduction_band_eV": null}]}}}, "agreement": "The functionals r²SCAN+rVV10 and HSE06 agree that this defect can turn negative (an acceptor level), but not on whether it can also turn positive (a donor level): in r²SCAN+rVV10 it is stable at a charge of −1 and −2; in HSE06 at +2, +1, 0 and −2. A level counts here however deep it is, and needn't dope the crystal. In r²SCAN+rVV10 a state at a disputed charge isn't counted, so that difference may not be real. Further charges may be stable in r²SCAN+rVV10. The defect has no settled list of charges in DD-RSH-CAM. No level has a value in two of them. Levels that aren't settled in r²SCAN+rVV10, HSE06 and DD-RSH-CAM are left out of this comparison, and may differ more. These results aren't independent: the hybrids start from r²SCAN+rVV10's structures and spins, or from each other's, and try no other charge, and r²SCAN+rVV10 takes HSE06's band edges.", "formation_energy_from_the_elements_in_mid_gap": {"about": "The guest comes from its element at 0 K, and any atom that it replaces returns to its own, so no compound limits their chemical potentials. The Fermi level is in the middle of HSE06's gap, and each method has its own lowest charge there. The elements have r²SCAN's structures and magnetic orders in each method, but for weak moments and moves worth under 0.05 eV, and any change that r²SCAN found in a larger supercell is added in each. Unless it's noted otherwise, the r²SCAN and rev-vdW-DF2 values are VASP's, shifted by our DFT code's difference from it on single points in r²SCAN. The HSE06 value comes from the same code and supercells as its levels, with no dispersion forces. The rev-vdW-DF2 value comes from single points in VASP on r²SCAN's structures and spins, at each charge within 0.5 eV of the lowest in r²SCAN. HSE06's and rev-vdW-DF2's formation energies haven't been checked against measurements.", "r²SCAN+rVV10": {"no_value": "It isn't settled in this method."}, "HSE06": {"program": "our DFT code", "charge": 2, "energy_eV": 4.08, "by_charge_with_fermi_level_at_valence_band_top_eV": {"+2": 3.75}}, "rev-vdW-DF2": {"no_value": "It isn't settled in this method."}}, "explaining_quantities": {"about": "These are for the first supercell, and the charges that came out stable, except those whose energy is only an estimate. Each functional relaxes from the last one's structure, and stops once it's predicted to gain under 8 meV more (16 in r²SCAN, after its first step), so distances may be a few hundredths of an Å off its own minimum, or still the last one's. One k-point can split bonds that should be equal, by as much as 6% for a soft centre in a narrow gap, and so a splitting of that size doesn't show a real distortion. A guest's move off its site may be false too. Orbitals are Kohn–Sham ones at the supercell's one k-point, which misses the band edges, and count from that functional's own valence-band top with no correction for the cell's charge, so they aren't transition levels. The nearest atoms needn't all be bonded.", "host_band_edges_on_r²SCAN+rVV10's_structure_with_the_mean_potentials_aligned": {"r²SCAN+rVV10": {"valence_band_top_eV": 0.0, "conduction_band_bottom_eV": 0.03}, "HSE06": {"valence_band_top_eV": -0.16, "conduction_band_bottom_eV": 0.11}}, "host_static_permittivity_in_r²SCAN_principal_values": [12.6, 22.2, 22.2], "r²SCAN+rVV10": {"moments_and_shares": "within VASP's atomic spheres", "by_charge": {"+2": {"is_settled": false, "nearest_atoms_Å": {"O": [1.29, 1.29], "Sn": [2.16, 2.76]}, "largest_move_of_a_host_atom_Å": 0.74, "the_cell's_moment_μB": 0, "highest_filled_orbital": {"eV": -0.27, "percent_on_the_guest": 1}, "lowest_empty_orbital": {"eV": 0.8, "percent_on_the_guest": 8}}, "-2": {"nearest_atoms_Å": {"Sn": [2.04, 2.42, 2.44, 2.46, 2.49]}, "largest_move_of_a_host_atom_Å": 0.43, "the_cell's_moment_μB": 0, "highest_filled_orbital": {"eV": -0.26, "percent_on_the_guest": 2}, "lowest_empty_orbital": {"eV": 1.02, "percent_on_the_guest": 2}}}}, "HSE06": {"moments_and_shares": "Hirshfeld's and Voronoi's, in our DFT code", "by_charge": {"+2": {"nearest_atoms_Å": {"O": [1.28, 1.28], "Sn": [2.16, 2.74]}, "largest_move_of_a_host_atom_Å": 0.74, "the_cell's_moment_μB": 0, "highest_filled_orbital": {"eV": -0.32, "percent_on_the_guest": 1}, "lowest_empty_orbital": {"eV": 1.22, "percent_on_the_guest": 3}}, "-2": {"is_settled": false, "nearest_atoms_Å": {"Sn": [2.04, 2.38, 2.4, 2.43, 2.45]}, "largest_move_of_a_host_atom_Å": 0.44, "the_cell's_moment_μB": 0, "highest_filled_orbital": {"eV": -0.36, "percent_on_the_guest": 2}, "lowest_empty_orbital": {"eV": 1.34, "percent_on_the_guest": 2}}}}, "DD-RSH-CAM": {"moments_and_shares": "Hirshfeld's and Voronoi's, in our DFT code", "by_charge": {"+2": {"is_settled": false, "nearest_atoms_Å": {"O": [1.26, 1.26], "Sn": [2.15, 2.71]}, "largest_move_of_a_host_atom_Å": 0.73, "the_cell's_moment_μB": 0, "highest_filled_orbital": {"eV": -0.3, "percent_on_the_guest": 1}, "lowest_empty_orbital": {"eV": 1.47, "percent_on_the_guest": 3}}, "-2": {"is_settled": false, "nearest_atoms_Å": {"Sn": [2.07, 2.39, 2.4, 2.43, 2.45]}, "largest_move_of_a_host_atom_Å": 0.45, "the_cell's_moment_μB": 0, "highest_filled_orbital": {"eV": -0.4, "percent_on_the_guest": 2}, "lowest_empty_orbital": {"eV": 1.5, "percent_on_the_guest": 2}}}}}, "structure": {"host": {"relaxed_in": "r²SCAN+rVV10", "relaxed_by": "our DFT code", "origin_choice": 2, "cell": {"a": 3.795, "c": 4.767}, "sites": [["Sn", "2c", 0.25, 0.25, 0.2403], ["O", "2a", 0.75, 0.25, 0]], "starting_structure": "a measured one from the Crystallography Open Database"}, "defect_in_r²SCAN+rVV10": {"supercell_vectors_Å": [[7.589, -3.795, 4.767], [3.795, 7.589, -4.767], [-3.795, 7.589, 4.767]], "the_16_nearest_atoms_from_the_guest_by_charge_Å": {"+2, not settled": [["O", 1.12, -0.43, 0.46], ["O", -0.48, 1.07, 0.54], ["Sn", -1.13, -1.15, -1.44], ["Sn", 1.55, 1.46, 1.75], ["O", -2.68, -0.74, 0.02], ["O", -0.73, -2.69, 0.04], ["Sn", -2.78, 1.09, 1.35], ["O", 1.22, 3.04, 0.32], ["Sn", 1.14, -2.79, 1.35], ["Sn", -0.68, 3.14, -0.92], ["O", 3.17, 1.15, 0.33], ["Sn", 3.22, -0.72, -0.94], ["Sn", 1.2, 1.15, -3.34], ["Sn", -0.76, -0.81, 3.7], ["O", -2.54, 2.95, 0.21], ["Sn", -2.61, -2.65, 1.26]], "-2": [["Sn", -0.02, 0.0, 2.04], ["Sn", 1.64, -1.66, -0.66], ["Sn", 1.66, 1.65, -0.67], ["Sn", -1.69, -1.66, -0.67], ["Sn", -1.69, 1.68, -0.71], ["O", -0.01, 1.93, -2.09], ["O", -0.03, -1.95, -2.07], ["O", 1.93, -0.02, -2.09], ["O", -1.95, -0.01, -2.1], ["Sn", -0.01, -0.01, -3.21], ["O", -1.94, -0.01, 2.87], ["O", 1.89, 0.02, 2.91], ["O", -0.01, -1.87, 2.94], ["O", -0.03, 1.87, 2.96], ["Sn", -0.1, 3.77, 1.66], ["Sn", 3.81, -0.05, 1.64]]}}}, "notes": {"on all the methods": ["Charges from +4 to −4 were calculated, in a supercell of 48 atoms whose images lie 9.7 Å apart. There, at one mean-value k-point, away from Γ, VASP relaxed 73 defect structures with PBEsol, and then, with r²SCAN+rVV10, the best at each charge that the defect held. A relaxation stops, often at its first step in the second functional, once it is predicted to gain under 4 meV more in the first or 8 meV in the second (16 after its first step), and that gain is counted. One that runs out of steps may have up to 50 meV left. The size correction (after Kumagai and Oba) uses a static permittivity of 13 to 22 by axis. That permittivity may not be converged. Of the structures in PBEsol, 28 began from random places, at charges of +2, 0 and −2, and one of these came to no usable end. Where PBEsol left other forms near the best there, the lowest few were relaxed in r²SCAN+rVV10 too. Last, eleven in PBEsol began from the best structure of a nearby charge. That stage, with its finds carried to nearby charges, lowered the first supercell's own state by 0.16 eV at +2 and 0.11 eV at +1. Since the first supercell's size can decide between close structures, one more of them, at a charge of −2, was relaxed in r²SCAN+rVV10 in a larger one too. No clearly lower state came of that.", "Only its likeliest places and some random ones were calculated, so a lower one may have been missed.", "A guest that takes a host atom's site, and leaves that atom between the others, can count as this defect too, but the search often misses such forms. The values aren't compared with those of the two as separate defects, which may cost less.", "Only the nearest neighbours are listed, so longer bonds may be left out.", "Every value leaves out spin–orbit coupling.", "The host was relaxed with its symmetry kept. On a coarser k-mesh that both codes took, VASP's gap with the supercell's PAW files differs from our DFT code's in HSE06 by +0.017 eV (+6.2%), and in DD-RSH-CAM by +0.030 eV (+8.4%).", "DD-RSH-CAM's share of exact exchange comes from the electronic permittivity in r²SCAN, and wasn't made self-consistent. Fitted to the screening in the random-phase approximation on r²SCAN's bands, its inverse range is 1.30 Å⁻¹.", "The search can still miss a lower structure. In 91 settled defects of a random sample, twelve further random starting structures at each charge that they held lowered the least energy at some Fermi level by over 0.1 eV in 11, in r²SCAN's first supercell. The median of those falls was 0.4 eV (17% of the gap), and the largest 1.9 eV. Counting unstable charges too, 27 of 424 states fell by over 0.1 eV. This record's values include no such further random structures.", "At a charge of +2 and +1, the stage with random starts replaced the search's earlier state, for a gain of under 0.5 eV. That earlier state didn't go on to any larger supercell or hybrid, where it could be the lower. ", "To scale any error here, 0.1 eV is 37% of this crystal's gap in HSE06. The tests and other runs of ours that the methods' notes cite mostly used earlier builds of the programs."], "on r²SCAN+rVV10": ["Aligned by the mean electrostatic potential, HSE06's valence-band top lies 0.16 eV below r²SCAN+rVV10's, and its conduction-band bottom 0.08 eV above r²SCAN+rVV10's, whose gap is 0.03 eV with the supercell's settings. Since its bands meet or nearly do, r²SCAN+rVV10's edges needn't be the same states as HSE06's, so whatever rests on them is rough. Unless it is said below, a deep level stays put while those edges move, so its depth changes by that edge's shift.", "With r²SCAN+rVV10, VASP also relaxed the states that are stable or nearly so in a larger supercell, of 100 atoms whose images lie 12.3 Å apart, and corrected them likewise. That changed their energies by −0.10 eV at +2, −0.39 eV at +1, −0.03 eV at 0 and +0.03 eV at −2. In that cell they and the perfect crystal were last relaxed with four k-points in place of one, which by itself changed their energies by up to 0.12 eV, except that a state with a trapped or a widely spread carrier kept one, and takes that change from a state without it. The results include those changes, while the structures are the first cell's. Any other charge takes the change of the nearest one that was repeated. Counting from the valence-band top, the first cell alone gave (+2/−1) not settled; (−1/−2) not settled. A still larger cell might move the formation energy by up to as much again, either way.", "The level (−1/−2) isn't settled: at a charge of −1, its hole might trap itself in so polar a crystal, and no distortion that would trap it was calculated.", "At a charge of +2, it has 2 O at 1.29 Å, and 2 Sn atoms have moved 0.6 to 0.7 Å away from it. At a charge of −2, it has 4 Sn at 2.04 to 2.46 Å.", "At a charge of 0 it or the atoms near it can rearrange, but the best such structure that was found misses being stable by 0.29 eV where it comes nearest: it has 4 Sn at 2.10 to 2.46 Å.", "These further numbers aren't settled. By r²SCAN+rVV10's own states, at +4, +3, +2, +1, 0, −1, −2, −3 and −4, (−1/−2) lies 0.45 eV inside the valence band, and (+2/−2) lies 0.05 eV below the conduction-band bottom.", "Whether a charge more positive than −1 is stable isn't known, since that turns on an energy that this method can't give.", "These numbers aren't settled, and are only for information. With the Fermi level at the valence-band top, the formation energy came out at 6.22 eV at a charge of +4, 5.48 eV at +3, 3.94 eV at +2 and 4.57 eV or less at −1. A bound isn't a run's energy, but that of the next charge with a weakly bound carrier added. In mid-gap the formation energy came out at 4.21 eV.", "With the Fermi level at the valence-band top, the formation energy is 6.37 eV at a charge of −3 and 7.86 eV at −4. By these runs those charges are never stable, and in a larger cell the defect may not keep them.", "The chemical potentials rest on energies at 0 K in r²SCAN+rVV10, by our DFT code, of the elements, the host and any competing phases, each relaxed within its symmetry and searched for lower magnetic states in small cells. Those phases were picked from lists of known and predicted crystals by earlier calculations and learned potentials' estimates, so one may have been missed. Unmeasured cells that seem to be only the host with a little of the guest weren't counted."], "on HSE06": ["Our DFT code then relaxed the perfect cell and nine of the defect's structures in HSE06, on the same lattice but without dispersion forces. The perfect cell's atoms moved by up to 0.02 Å, which gained 0.05 eV, and the defect's structures were given the same moves beforehand. The valence-band top and the gap of 0.33 eV are HSE06's by our DFT code for the crystal's own cell, whose atoms were relaxed likewise, but on a k-mesh and with its symmetry kept. That widened the gap by 0.06 eV.", "At each structure's end our DFT code searched for a lower electronic state, with the net spin free. The atoms were held in that search, so it can miss a state that is lower only once they have moved. For the states that count it found none more than 0.03 eV lower.", "With r²SCAN+rVV10, VASP also relaxed the states that are stable or nearly so in a larger supercell, of 100 atoms whose images lie 12.3 Å apart, and corrected them likewise. That changed their energies by −0.10 eV at +2, −0.39 eV at +1, −0.03 eV at 0 and +0.03 eV at −2. In that cell they and the perfect crystal were last relaxed with four k-points in place of one, which by itself changed their energies by up to 0.12 eV, except that a state with a trapped or a widely spread carrier kept one, and takes that change from a state without it. HSE06 wasn't run in that cell, and its energies at those charges are given the same changes. Any other charge takes the change of the nearest one that was repeated.", "As the Fermi level rises through the gap, the defect's charge goes from +2 to +1, then 0, then −2. (+2/+1) is shallow: no deeper state of its electron was found, and a hydrogen-like model with a calculated band mass of 0.28 free-electron masses binds it by roughly 0.044 eV. (+1/0) is shallow: no deeper state of its electron was found, and a hydrogen-like model with a calculated band mass of 0.28 free-electron masses binds it by roughly 0.011 eV. (0/−2) isn't settled: at a charge of −1, its hole might trap itself in so polar a crystal, and no distortion that would trap it was calculated.", "Counting from the valence-band top, the study from r²SCAN+rVV10's energies, in HSE06's gap of 0.27 eV on r²SCAN's structure, has (+2/−1) not settled; (−1/−2) not settled. Not all of that study's levels are settled.", "At a charge of +2, it has 2 O at 1.28 Å, and 2 Sn atoms have moved 0.6 to 0.7 Å away from it. At a charge of −2, it has 5 Sn at 2.04 to 2.45 Å.", "At a charge of 0 it can rearrange, but the best such structure that was found misses being stable by 0.62 eV where it comes nearest: it has 4 Sn at 2.09 to 2.38 Å.", "The defect's own relaxation in HSE06 gained 0.11 eV at +4, 0.11 eV at +3, 0.03 eV at +2, 0.03 eV at +1, 0.13 eV at 0, 0.03 eV at −1, 0.06 eV at −2, 0.06 eV at −3 and 0.09 eV at −4.", "These further numbers aren't settled. By HSE06's own states, at +4, +3, +2, +1, 0, −1, −2, −3 and −4, (−1/−2) lies 0.70 eV inside the valence band, and (+2/−2) lies 0.02 eV below the conduction-band bottom.", "A shallow level's depth isn't the hybrid's own, since the model takes the mass and permittivity that the study in r²SCAN used.", "With so narrow a gap in r²SCAN the bands are far from parabolic, so the band mass is rough, and so is a shallow level's depth."], "on DD-RSH-CAM": ["Our DFT code then relaxed the perfect cell and nine of the defect's structures in DD-RSH-CAM, on the same lattice but without dispersion forces. The perfect cell's atoms moved by up to 0.03 Å, which gained 0.26 eV, and the defect's structures were given the same moves beforehand. The valence-band top and the gap of 0.56 eV are DD-RSH-CAM's by our DFT code for the crystal's own cell, whose atoms were relaxed likewise, but on a k-mesh and with its symmetry kept. That widened the gap by 0.20 eV. DD-RSH-CAM's share of exact exchange falls from 100% at short range to 13% at long range, which is the inverse of the crystal's electronic permittivity, and is half way between at 0.4 Å.", "At each structure's end our DFT code searched for a lower electronic state, with the net spin free. The atoms were held in that search, so it can miss a state that is lower only once they have moved. For the states that count it found none more than 0.03 eV lower.", "With r²SCAN+rVV10, VASP also relaxed the states that are stable or nearly so in a larger supercell, of 100 atoms whose images lie 12.3 Å apart, and corrected them likewise. That changed their energies by −0.10 eV at +2, −0.39 eV at +1, −0.03 eV at 0 and +0.03 eV at −2. In that cell they and the perfect crystal were last relaxed with four k-points in place of one, which by itself changed their energies by up to 0.12 eV, except that a state with a trapped or a widely spread carrier kept one, and takes that change from a state without it. DD-RSH-CAM wasn't run in that cell, and its energies at those charges are given the same changes. Any other charge takes the change of the nearest one that was repeated.", "As the Fermi level rises through the gap, the defect's charge seems to go from +2 to −2. (+2/−2) isn't settled: at a charge of −1, its hole might trap itself in so polar a crystal, and no distortion that would trap it was calculated. The charge of +2 may not be stable at all, since the state at a charge of −1 may lie lower.", "Counting from the valence-band top, the study from r²SCAN+rVV10's energies, in HSE06's gap of 0.3 eV, has (+2/−1) not settled; (−1/−2) not settled. Not all of that study's levels are settled.", "At a charge of +2, it has 2 O at 1.26 Å, and 2 Sn atoms have moved 0.6 to 0.7 Å away from it. At a charge of −2, it has 5 Sn at 2.07 to 2.45 Å.", "At a charge of 0 it can rearrange, but the best such structure that was found misses being stable by 0.78 eV where it comes nearest: it has 4 Sn at 2.10 to 2.36 Å.", "The defect's own relaxation in DD-RSH-CAM gained 0.10 eV at +4, 0.08 eV at +3, 0.08 eV at +2, 0.09 eV at +1, 0.14 eV at 0, 0.06 eV at −1, 0.11 eV at −2, 0.12 eV at −3 and 0.25 eV at −4.", "These further numbers aren't settled. By DD-RSH-CAM's own states, at +4, +3, +2, +1, 0, −1, −2, −3 and −4, (−1/−2) lies 0.72 eV inside the valence band, and (+2/−2) lies 0.12 eV below the conduction-band bottom.", "In our tests on oxides of Zn, Cd or main-group metals, DD-RSH-CAM's gap was usually wider than the measured one, in nine of them by 0.7 eV on average. So this gap may be too wide, and levels may lie nearer one edge or both than is given."]}, "run_times": ["HSE06 single point, with a search for lower states, in our DFT code (48 atoms): 269 s on 8 vCPUs (Intel Xeon).", "HSE06 relaxation, with a search for lower states, in our DFT code, 10 runs (48 to 49 atoms): 354 to 1,226 s each on 8 vCPUs (AMD EPYC, Intel Xeon).", "HSE06 band edges of the host in our DFT code (4 atoms): 5 s on 16 vCPUs (AMD EPYC).", "HSE06 relaxation of the host's own cell in our DFT code (4 atoms): 30 s on 8 vCPUs (Intel Xeon).", "HSE06 band edges of the host in our DFT code (4 atoms): 15 s on 8 vCPUs (AMD EPYC).", "DD-RSH-CAM single point, with a search for lower states, in our DFT code (48 atoms): 415 s on 8 vCPUs (Intel Xeon).", "DD-RSH-CAM relaxation, with a search for lower states, in our DFT code, 11 runs (48 to 49 atoms): 260 to 2,366 s each on 8 vCPUs (AMD EPYC, Intel Xeon).", "DD-RSH-CAM band edges of the host in our DFT code (4 atoms): 12 s on 16 vCPUs (AMD EPYC).", "DD-RSH-CAM relaxation of the host's own cell in our DFT code (4 atoms): 20 s on 8 vCPUs (AMD EPYC).", "DD-RSH-CAM band edges of the host in our DFT code (4 atoms): 45 s on 8 vCPUs (Intel Xeon).", "HSE06 single point of a reference in our DFT code (4 atoms): 24 s on 8 vCPUs (AMD EPYC).", "r²SCAN+rVV10 single point, with a search for lower states, in our DFT code, 3 runs (48 to 49 atoms): 44 to 105 s each on 8 vCPUs (Intel Xeon).", "r²SCAN+rVV10 single point of a reference in our DFT code (4 atoms): 8 s on 8 vCPUs (Intel Xeon)."]}